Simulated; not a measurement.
{"formula": "Y2RuIrIn", "space_group": "Imm2", "property": "optical response and colour of a metal", "method": {"name": "r²SCAN", "program": "dft", "known_error": "In our tests on 21 metals, its reflectance near 633 nm missed the measured one by 4 percentage points in the median, but by 19 to 28 in copper, TiN and AuAl₂, and in an earlier test by 38 in VN."}, "notes": ["The spectrum is that of independent particles, without local fields or spin–orbit coupling. The free electrons' damping isn't calculated, but taken as 0.1 eV. The transitions between bands are smeared by 0.1 eV, and their lifetimes, which would smooth peaks and dips, are left out.", "A reflectance is a flat surface's at normal incidence, and the colour is that of its mirror reflection in daylight. They and ε are means over polarisations. The film is free-standing and has that mean ε, and the sunlight is AM1.5G. The sphere is far smaller than the wavelength, and a value for a range is a mean over photon energy.", "The lowest plasmon is taken as the first energy at which ε₁ rises through zero with an ε₂ under 2, or under 5 if that zero is sharp. The strongest peak of energy loss can lie far higher. Over 8 eV ε₁ often grazes zero, so the plasmon can be many eV wide, and another zero could have counted. Its energy hasn't been tested against measurement."], "values": {"unscreened_plasma_energy_of_free_electrons_eV": 3.33, "least_unscreened_plasma_energy_over_polarisations_eV": 3.19, "polarisation_of_plasmon_and_onset": "none, as they are those of the mean ε", "lowest_plasmon_eV": 12.99, "interband_onset_eV": null, "reflectance_percent": {"450 nm": 49, "550 nm": 48, "633 nm": 48, "650 nm": 49}, "permittivity_at_633_nm": {"ε1": 2.2, "ε2": 15}, "interband_ε2": {"0.5 eV": 59, "0.75 eV": 31, "1 eV": 22, "1.25 eV": 26, "1.5 eV": 29, "2 eV": 15, "3 eV": 15, "5 eV": 7.0}, "colour_CIELAB": {"L*": 75, "a*": 0, "b*": -1, "C*": 1}, "sunlight_absorbed_by_an_opaque_piece_percent": 46, "daylight_through_a_10_nm_film_percent": 27, "width_of_hyperbolic_range_eV": 0.0, "absorption_of_a_small_sphere_in_water_um2_per_um3": {"400 to 700 nm": 14, "700 to 1350 nm": 5.4}, "mean_interband_ε2_from_800_to_2500_nm": 31}, "structure": {"cell": {"a": 4.382, "b": 8.371, "c": 5.868}, "sites": [["Y", "4d", 0, 0.291, 0], ["Ru", "2a", 0, 0, 0.2928], ["Ir", "2a", 0, 0, 0.711], ["In", "2b", 0, 0.5, 0.506]], "relaxed_in": "r²SCAN", "starting_structure": "a calculated one from the Open Quantum Materials Database"}, "ground_state": {"method": "r²SCAN", "program": "dft", "energy_above_hull_meV_per_atom": 9, "magnetic_order": "none"}, "notes_on_the_results": {"notes": ["The free electrons' plasma energy is 3.33 eV (3.4 along a, 3.2 along b and 3.4 along c). The mean ε₁ first rises through zero at 0.94 eV, but with an ε₂ of 23 that is too damped to count as a plasmon. The lowest zero that is sharp, or has little loss, is the plasmon at 12.99 eV.", "Up to 8 eV, the mean ε₂ of the transitions between bands has a local peak of 32 at 1.4 eV. It is already over 1 at 0.3 eV, the lowest energy that is looked at, so no onset is given. A clear window, in which it stays under 1 just above the plasmon, is looked for only where the plasmon lies under 5 eV.", "At 633 nm, by axis, ε is −3.0 + 16i along a, 5.4 + 13i along b and 4.3 + 17i along c. Depending on the polarisation, it reflects 54% along a, 41% along b and 48% along c, a contrast of 13 points.", "The absorption of a small sphere of it in water has no strong, clear peak between 0.5 and 5 eV, but rises to 69 μm² per μm³ by 5 eV. The sphere's plasmon needs ε₁ near −3.5 and a small ε₂.", "From 1.43 eV to 2.17 eV, ε₁ is negative for one polarisation and positive for another, and that is the widest of several such stretches. But to count as hyperbolic it has to be larger in size than ε₂ in both, and no such range is 0.05 eV wide. Within that stretch it comes nearest at 1.50 eV, where ε is −10 + 41i along a, 5.7 + 23i along b and 0.76 + 25i along c."]}, "run_times": {"this_property": ["r²SCAN single point with independent-particle optics (5 atoms, 576 k-points, 288-point k-mesh for the optics, 87 bands, k·p interpolation between the k-points): 72 s on 4 vCPUs (AMD EPYC)."]}}